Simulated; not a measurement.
{"formula": "ZnInGaO4", "space_group": "R3m", "property": "a dopant's or impurity's charge states, levels and formation energy", "of": {"defect": "Ge on In's site"}, "series": ["Guests on In's site in ZnInGaO4 (R3m)", "Ge on In's site in different crystals"], "results": {"r²SCAN": {"method": {"name": "r²SCAN supercell at one k-point, searched from several starting structures in PBEsol, corrected for its size, and set against HSE06's band edges, with the energies of the states that are stable or nearly so from a larger supercell of 175 atoms", "program": "VASP 6.6.1 for the supercells and the alignment of the band edges, and our DFT code for the host's permittivities, gap in HSE06 and competing phases, with our own scripts for the search, the relaxations and the size correction", "known_error": "As it's run here, 16 levels of single donors were 0.12 eV from measured ones on average, or 39% of their mean depth. It gave no value for 4 more, which may be the harder ones. The tests of the method as it's run here weren't blind: the calculation, and our rules for which values count, were refined after results on those cases had been seen, though nothing was fitted to them. With earlier builds and no larger supercell, a blind test missed our pass mark on 20 donors, whose depths were 0.15 eV from measured ones on average (75% of the mean depth). Formation energies were checked only for 8 interstitial 3d metals in Si, and were 0.43 eV (16%) from measured ones on average, and mostly too low.", "formation_energies": "They are VASP's, all raised by 0.09 eV, which is our DFT code's difference from it on single points at a charge of +1, each with its own elements. That is because VASP's PAW files here are lighter."}, "values": {"host_band_gap_in_HSE06_eV": 3.03, "stable_charges": [1, 0], "transition_levels": [{"charges": "+1/0", "rests_on": "a hydrogen-like model with r²SCAN's band mass", "above_valence_band_eV": 3.0, "below_conduction_band_eV": 0.03, "kind": "shallow donor"}], "formation_energy_with_fermi_level_at_valence_band_top_eV": {"+1": -2.1, "0": 0.9}, "formation_energy_with_fermi_level_in_mid_gap_eV": -0.59, "growth_for_these_energies": {"favours_the_defect": "most", "chemical_potentials_from_elements_at_0_K_eV": {"Ge": 0.0, "In": -0.34}, "in_equilibrium_with": ["the phases into which the crystal would decompose, in its place", "elemental Ge", "solid ZnO from the Materials Project", "solid Zn₂GeO₄ from Alexandria", "solid In₂O₃ from the Materials Project"]}}, "bader_charges": {"method": "Bader's partition of r²SCAN's density in our DFT code, on VASP's structures and spins, in units of e. They are usually much smaller than formal charges.", "by_the_cell's_charge": {"+1": {"guest": 2.47, "atom_that_it_replaces": 1.96, "nearest_neighbours": [{"element": "O", "count": 6, "mean_charge": -1.29, "in_the_perfect_crystal": -1.31}]}}}, "second_code": {"method": "Our DFT code repeated the stable states in r²SCAN as single points on VASP's structures and spins, with its own PAW files and its own energies of the elements. It then searched each for a lower electronic state, with the spin free and the atoms held. The structures, the band edges, any change in a larger supercell and any hydrogen-like estimate are taken from the first calculation, so those aren't checked.", "formation_energy_from_the_elements_in_mid_gap": {"VASP_eV": -0.34, "dft_eV": -0.25, "difference_as_percent": 25.4}, "search_by_charge": {"+1": "It found no state more than 0.05 eV lower."}}}, "HSE06": {"method": {"name": "HSE06 supercell at one k-point, with the atoms relaxed from where r²SCAN left them after a search in PBEsol, and corrected for its size, with r²SCAN's changes of energy in a larger supercell of 175 atoms", "program": "Our DFT code, after the semilocal runs in VASP 6.6.1, with our own scripts for the search, the relaxations and the size correction", "known_error": "As it's run here, 19 levels of single donors were 0.10 eV from measured ones on average, or 32% of their mean depth. It gave no value for 1 more, which may be the harder ones. The tests of the method as it's run here weren't blind: the calculation, and our rules for which values count, were refined after results on those cases had been seen, though nothing was fitted to them. With an earlier build of VASP, no larger supercell and the atoms held, a blind test missed our pass mark on 20 donors, whose depths were 0.13 eV from measured ones on average (59% of the mean depth)."}, "values": {"host_band_gap_eV": 3.06, "stable_charges": [1, 0], "transition_levels": [{"charges": "+1/0", "rests_on": "a hydrogen-like model with r²SCAN's band mass", "above_valence_band_eV": 3.03, "below_conduction_band_eV": 0.03, "kind": "shallow donor"}]}}, "DD-RSH-CAM": {"method": {"name": "DD-RSH-CAM supercell at one k-point, with the atoms relaxed from where r²SCAN left them after a search in PBEsol, and corrected for its size, with r²SCAN's changes of energy in a larger supercell of 175 atoms", "program": "Our DFT code, after the semilocal runs in VASP 6.6.1, with our own scripts for the search, the relaxations and the size correction", "known_error": "As it's run here, 20 levels of single donors were 0.15 eV from measured ones on average, or 50% of their mean depth, and mostly too deep. The tests of the method as it's run here weren't blind: the calculation, and our rules for which values count, were refined after results on those cases had been seen, though nothing was fitted to them. With an earlier build of VASP, no larger supercell and the atoms held, a blind test missed our pass mark on 17 donors, whose depths were 0.19 eV from measured ones on average (79% of the mean depth)."}, "values": {"host_band_gap_eV": 4.49, "stable_charges": [1, 0], "transition_levels": [{"charges": "+1/0", "rests_on": "a hydrogen-like model with r²SCAN's band mass", "above_valence_band_eV": 4.46, "below_conduction_band_eV": 0.03, "kind": "shallow donor"}]}}}, "agreement": "The functionals r²SCAN, HSE06 and DD-RSH-CAM agree that this defect can turn positive (a donor level), and that it is stable at a charge of +1 and 0. A level counts here however deep it is, and needn't dope the crystal. The one level that can be compared is (+1/0): r²SCAN, HSE06 and DD-RSH-CAM make it shallow by the same hydrogen-like model, and differ by under 1% of the gap. These results aren't independent: the hybrids start from r²SCAN's structures and spins, or from each other's, and try no other charge, and r²SCAN takes HSE06's band edges.", "formation_energy_from_the_elements_in_mid_gap": {"about": "The guest comes from its element at 0 K, and any atom that it replaces returns to its own, so no compound limits their chemical potentials. The Fermi level is in the middle of HSE06's gap, and each method has its own lowest charge there. The elements have r²SCAN's structures and magnetic orders in each method, but for weak moments and moves worth under 0.05 eV, and any change that r²SCAN found in a larger supercell is added in each. Unless it's noted otherwise, the r²SCAN and rev-vdW-DF2 values are VASP's, shifted by our DFT code's difference from it on single points in r²SCAN. The HSE06 value comes from the same code and supercells as its levels, with no dispersion forces. The rev-vdW-DF2 value comes from single points in VASP on r²SCAN's structures and spins, at each charge within 0.5 eV of the lowest in r²SCAN. HSE06's and rev-vdW-DF2's formation energies haven't been checked against measurements.", "r²SCAN": {"program": "VASP, shifted towards our DFT code", "charge": 1, "energy_eV": -0.25}, "HSE06": {"program": "our DFT code", "charge": 1, "energy_eV": -0.54, "by_charge_with_fermi_level_at_valence_band_top_eV": {"+1": -2.07}}, "rev-vdW-DF2": {"program": "VASP, shifted towards our DFT code", "charge": 1, "energy_eV": -0.71}, "agreement": {"on_the_sign": "they agree", "spread_eV": 0.46, "spread_as_percent_of_the_mean_size": 92}}, "explaining_quantities": {"about": "These are for the first supercell, and the charges that came out stable, except those whose energy is only an estimate. Each functional relaxes from the last one's structure, and stops once it's predicted to gain under 8 meV more (16 in r²SCAN, after its first step), so distances may be a few hundredths of an Å off its own minimum, or still the last one's. One k-point can split bonds that should be equal, by as much as 6% for a soft centre in a narrow gap, and so a splitting of that size doesn't show a real distortion. A guest's move off its site may be false too. Orbitals are Kohn–Sham ones at the supercell's one k-point, which misses the band edges, and count from that functional's own valence-band top with no correction for the cell's charge, so they aren't transition levels. The nearest atoms needn't all be bonded.", "host_band_edges_on_r²SCAN's_structure_with_the_mean_potentials_aligned": {"r²SCAN": {"valence_band_top_eV": 0.0, "conduction_band_bottom_eV": 1.76}, "HSE06": {"valence_band_top_eV": -0.96, "conduction_band_bottom_eV": 2.07}}, "host_static_permittivity_in_r²SCAN_principal_values": [9.4, 9.4, 13.0], "r²SCAN": {"moments_and_shares": "within VASP's atomic spheres", "nearest_atoms_of_the_replaced_atom_Å": {"O": [2.18, 2.19, 2.19, 2.19, 2.19, 2.19]}, "by_charge": {"+1": {"nearest_atoms_Å": {"O": [1.95, 1.95, 1.96, 1.96, 1.96, 1.98]}, "guest_off_its_site_Å": 0.01, "largest_move_of_a_host_atom_Å": 0.24, "the_cell's_moment_μB": 0, "highest_filled_orbital": {"eV": -0.16, "percent_on_the_guest": 0}, "lowest_empty_orbital": {"eV": 2.54, "percent_on_the_guest": 3}}}}, "HSE06": {"moments_and_shares": "Hirshfeld's and Voronoi's, in our DFT code", "nearest_atoms_of_the_replaced_atom_Å": {"O": [2.18, 2.18, 2.18, 2.18, 2.19, 2.19]}, "by_charge": {"+1": {"nearest_atoms_Å": {"O": [1.95, 1.95, 1.96, 1.96, 1.96, 1.98]}, "guest_off_its_site_Å": 0.0, "largest_move_of_a_host_atom_Å": 0.24, "the_cell's_moment_μB": 0, "highest_filled_orbital": {"eV": -0.17, "percent_on_the_guest": 0}, "lowest_empty_orbital": {"eV": 3.86, "percent_on_the_guest": 2}}}}, "DD-RSH-CAM": {"moments_and_shares": "Hirshfeld's and Voronoi's, in our DFT code", "nearest_atoms_of_the_replaced_atom_Å": {"O": [2.18, 2.18, 2.18, 2.18, 2.19, 2.19]}, "by_charge": {"+1": {"nearest_atoms_Å": {"O": [1.94, 1.94, 1.95, 1.95, 1.95, 1.97]}, "guest_off_its_site_Å": 0.01, "largest_move_of_a_host_atom_Å": 0.25, "the_cell's_moment_μB": 0, "highest_filled_orbital": {"eV": -0.12, "percent_on_the_guest": 0}, "lowest_empty_orbital": {"eV": 5.35, "percent_on_the_guest": 2}}}}}, "structure": {"host": {"relaxed_in": "r²SCAN", "relaxed_by": "our DFT code", "cell": {"a": 3.311, "c": 25.765}, "sites": [["Zn", "3a", 0, 0, 0], ["In", "3a", 0, 0, 0.2157], ["Ga", "3a", 0, 0, 0.4317], ["O", "3a", 0, 0, 0.0977], ["O", "3a", 0, 0, 0.3553], ["O", "3a", 0, 0, 0.5074], ["O", "3a", 0, 0, 0.9235]], "starting_structure": "a calculated one from the Materials Project"}, "defect_in_r²SCAN": {"supercell_vectors_Å": [[-4.966, -8.601, 0.0], [4.966, -8.601, 0.0], [-1.655, -4.779, 8.588]], "the_16_nearest_atoms_from_the_guest_by_charge_Å": {"+1": [["O", 0.01, -1.68, 1.01], ["O", 1.45, 0.83, 1.01], ["O", 0.0, 1.67, -1.03], ["O", -1.45, -0.84, -1.03], ["O", -1.45, 0.84, 1.02], ["O", 1.46, -0.84, -1.04], ["O", 0.0, 0.0, -3.18], ["In", -1.64, 2.84, -0.01], ["In", -3.28, 0.0, -0.01], ["In", 1.64, 2.84, -0.01], ["In", -1.64, -2.85, -0.01], ["In", 3.29, -0.01, -0.02], ["In", 1.65, -2.84, -0.02], ["Zn", 1.63, 0.93, 3.01], ["Zn", 0.01, -1.88, 3.01], ["Zn", -1.62, 0.93, 3.04]]}}}, "notes": {"on all the methods": ["Charges from +1 to −1 were calculated, in a supercell of 63 atoms whose images lie 9.9 Å apart. There, at one mean-value k-point, away from Γ, VASP relaxed 18 defect structures with PBEsol, and then, with r²SCAN, the best at each charge that the defect held. A relaxation stops, often at its first step in the second functional, once it is predicted to gain under 4 meV more in the first or 8 meV in the second (16 after its first step), and that gain is counted. One that runs out of steps may have up to 50 meV left. The size correction (after Kumagai and Oba) uses a static permittivity of 9.4 to 13.0 by axis. Of the structures in PBEsol, 4 began from random distortions, at a charge of +1. Where PBEsol left other forms near the best there, the lowest few were relaxed in r²SCAN too. Last, one in PBEsol began from the best structure of a nearby charge. That stage found no clearly lower state that is counted.", "At a charge of −1 the extra electrons spread widely from each of the search's usual starting structures that settled in PBEsol, whose conduction band lies too low. So four distorted starting structures were relaxed again at a k-point where that band lies 1.12 eV higher. The lowest structure that kept those electrons localised was relaxed in r²SCAN at the usual k-point, and kept them there too.", "Only the nearest neighbours are listed, so longer bonds may be left out.", "Every value leaves out spin–orbit coupling, which in r²SCAN narrows the host's gap by 0.02 eV (1%).", "The host was relaxed with its symmetry kept. On a coarser k-mesh that both codes took, VASP's gap with the supercell's PAW files differs from our DFT code's in HSE06 by −0.051 eV (−1.7%), and in DD-RSH-CAM by −0.065 eV (−1.5%). The conduction-band bottom is set by our DFT code's gap, so depths below it from VASP's cells would change by as much against VASP's own.", "DD-RSH-CAM's share of exact exchange comes from the electronic permittivity in r²SCAN, and wasn't made self-consistent. Fitted to the screening in the random-phase approximation on r²SCAN's bands, its inverse range is 1.45 Å⁻¹.", "The search can still miss a lower structure. In 91 settled defects of a random sample, twelve further random starting structures at each charge that they held lowered the least energy at some Fermi level by over 0.1 eV in 11, in r²SCAN's first supercell. The median of those falls was 0.4 eV (17% of the gap), and the largest 1.9 eV. Counting unstable charges too, 27 of 424 states fell by over 0.1 eV. This record's values include no such further random structures.", "To scale any error here, 0.1 eV is 3.3% of this crystal's gap in HSE06. The tests and other runs of ours that the methods' notes cite mostly used earlier builds of the programs."], "on r²SCAN": ["Aligned by the mean electrostatic potential, HSE06's valence-band top lies 0.96 eV below r²SCAN's, and its conduction-band bottom 0.32 eV above r²SCAN's, whose gap is 1.76 eV with the supercell's settings. Unless it is said below, a deep level stays put while those edges move, so its depth changes by that edge's shift.", "With r²SCAN, VASP also relaxed the states that are stable or nearly so in a larger supercell, of 175 atoms whose images lie 12.8 Å apart, and corrected them likewise. That changed their energies by −0.06 eV at +1. The results include those changes, while the structures are the first cell's. Any other charge takes the change of the nearest one that was repeated. Counting from the valence-band top, the first cell alone gave (+1/0) shallow, about 0.029 eV from the conduction-band bottom by a hydrogen-like model.", "The level (+1/0) is shallow: no deeper state of its electron was found by a search that began in PBEsol, and a hydrogen-like model with a calculated band mass of 0.23 free-electron masses binds it by roughly 0.029 eV.", "At a charge of +1, it has 6 O at 1.95 to 1.98 Å, where In had 6 O at 2.19 Å.", "These energies put the crystal 22 meV per atom above its competing phases of other formulas, which is within the functional's error, so it is taken as level with them, which narrows the chemical potentials' range or fixes them.", "With the Fermi level at the valence-band top, the formation energy is 5.44 eV at a charge of −1. By these runs that charge is never stable, and in a larger cell the defect may not keep it.", "O₂ is taken as no richer than at 1000 K and 1 bar, and all else is at 0 K. With the Fermi level less than 2.10 eV above the valence-band top its energy is below zero, so it would form until it had pushed the Fermi level back.", "HSE06 often makes so wide a gap too narrow, by a few tenths of an eV or, in the widest, by over 2 eV, so levels may lie further from one edge or both than is given, and one just inside the true gap may be missed. The edges' error also passes into the formation energies of charged states, and of those with a shallow or localised carrier.", "The chemical potentials rest on energies at 0 K in r²SCAN, by our DFT code, of the elements, the host and any competing phases, each relaxed within its symmetry and searched for lower magnetic states in small cells. Those phases were picked from lists of known and predicted crystals by earlier calculations and learned potentials' estimates, so one may have been missed. Unmeasured cells that seem to be only the host with a little of the guest weren't counted."], "on HSE06": ["Our DFT code then relaxed the perfect cell and three of the defect's structures in HSE06, on the same lattice. The perfect cell's atoms moved by up to 0.01 Å, which gained 0.02 eV, and the defect's structures were given the same moves beforehand. The valence-band top and the gap of 3.06 eV are HSE06's by our DFT code for the crystal's own cell, whose atoms were relaxed likewise, but on a k-mesh and with its symmetry kept. That widened the gap by 0.03 eV.", "At each structure's end our DFT code searched for a lower electronic state, with the net spin free. The atoms were held in that search, so it can miss a state that is lower only once they have moved. For the states that count it found none more than 0.03 eV lower.", "With r²SCAN, VASP also relaxed the states that are stable or nearly so in a larger supercell, of 175 atoms whose images lie 12.8 Å apart, and corrected them likewise. That changed their energies by −0.06 eV at +1. HSE06 wasn't run in that cell, and its energies at those charges are given the same changes. Any other charge takes the change of the nearest one that was repeated.", "As the Fermi level rises through the gap, the defect's charge goes from +1 to 0. (+1/0) is shallow: no deeper state of its electron was found, and a hydrogen-like model with a calculated band mass of 0.23 free-electron masses binds it by roughly 0.029 eV. No negative state was found to be stable in the gap.", "Counting from the valence-band top, the study from r²SCAN's energies, in HSE06's gap of 3.03 eV on r²SCAN's structure, has (+1/0) shallow, about 0.029 eV from the conduction-band bottom by a hydrogen-like model.", "At a charge of +1, it has 6 O at 1.95 to 1.98 Å, where In had 6 O at 2.18 Å.", "In HSE06 some of the charge is in a band at a charge of 0, so that state is left out.", "The defect's own relaxation in HSE06 gained 0.02 eV at +1 and 0.03 eV at −1.", "These further numbers aren't settled. A state at a charge of 0 isn't counted, since some of the charge is in a band. If it is counted, then by HSE06's own states, at +1, 0 and −1, (+1/0) lies 0.49 eV inside the conduction band. The energy of so spread an electron depends on the cell. At its one k-point, the perfect crystal's lowest empty level lies 0.99 eV above the conduction-band bottom, and the electron gains up to 0.18 eV by exchange with itself.", "A shallow level's depth isn't the hybrid's own, since the model takes the mass and permittivity that the study in r²SCAN used. HSE06 often makes so wide a gap too narrow, by a few tenths of an eV or, in the widest, by over 2 eV, so levels may lie further from one edge or both than is given, and one just inside the true gap may be missed."], "on DD-RSH-CAM": ["Our DFT code then relaxed the perfect cell and three of the defect's structures in DD-RSH-CAM, on the same lattice. The perfect cell's atoms moved by up to 0.02 Å, which gained 0.06 eV, and the defect's structures were given the same moves beforehand. The valence-band top and the gap of 4.49 eV are DD-RSH-CAM's by our DFT code for the crystal's own cell, whose atoms were relaxed likewise, but on a k-mesh and with its symmetry kept. That widened the gap by 0.06 eV. DD-RSH-CAM's share of exact exchange falls from 100% at short range to 24% at long range, which is the inverse of the crystal's electronic permittivity, and is half way between at 0.3 Å.", "At each structure's end our DFT code searched for a lower electronic state, with the net spin free. The atoms were held in that search, so it can miss a state that is lower only once they have moved. For the states that count it found none more than 0.03 eV lower.", "With r²SCAN, VASP also relaxed the states that are stable or nearly so in a larger supercell, of 175 atoms whose images lie 12.8 Å apart, and corrected them likewise. That changed their energies by −0.06 eV at +1. DD-RSH-CAM wasn't run in that cell, and its energies at those charges are given the same changes. Any other charge takes the change of the nearest one that was repeated.", "As the Fermi level rises through the gap, the defect's charge goes from +1 to 0. (+1/0) is shallow: no deeper state of its electron was found, and a hydrogen-like model with a calculated band mass of 0.23 free-electron masses binds it by roughly 0.029 eV. No negative state was found to be stable in the gap.", "Counting from the valence-band top, the study from r²SCAN's energies, in HSE06's gap of 3.0 eV, has (+1/0) shallow, about 0.029 eV from the conduction-band bottom by a hydrogen-like model.", "At a charge of +1, it has 6 O at 1.94 to 1.97 Å, where In had 6 O at 2.18 Å.", "In DD-RSH-CAM some of the charge is in a band at a charge of 0, so that state is left out.", "The defect's own relaxation in DD-RSH-CAM gained 0.01 eV at +1 and 0.04 eV at −1.", "These further numbers aren't settled. A state at a charge of 0 isn't counted, since some of the charge is in a band. If it is counted, then by DD-RSH-CAM's own states, at +1, 0 and −1, (+1/0) lies 0.21 eV inside the conduction band. The energy of so spread an electron depends on the cell. At its one k-point, the perfect crystal's lowest empty level lies 1.03 eV above the conduction-band bottom, and the electron gains up to 0.48 eV by exchange with itself.", "A shallow level's depth isn't the hybrid's own, since the model takes the mass and permittivity that the study in r²SCAN used. In our tests on oxides of Zn, Cd or main-group metals, DD-RSH-CAM's gap was usually wider than the measured one, in nine of them by 0.7 eV on average. So this gap may be too wide, and levels may lie nearer one edge or both than is given."]}, "run_times": ["HSE06 single point, with a search for lower states, in our DFT code (63 atoms): 171 s on 8 vCPUs (AMD EPYC).", "HSE06 relaxation, with a search for lower states, in our DFT code (63 atoms): 124 s on 8 vCPUs (AMD EPYC).", "HSE06 band edges of the host in our DFT code (7 atoms): 11 s on 16 vCPUs (AMD EPYC).", "HSE06 relaxation of the host's own cell in our DFT code (7 atoms): 36 s on 8 vCPUs (AMD EPYC).", "HSE06 band edges of the host in our DFT code (7 atoms): 19 s on 8 vCPUs (AMD EPYC).", "HSE06 relaxation, with a search for lower states, in our DFT code, 3 runs (63 atoms): 14 to 22 s each on one H200.", "DD-RSH-CAM single point, with a search for lower states, in our DFT code (63 atoms): 296 s on 8 vCPUs (AMD EPYC).", "DD-RSH-CAM relaxation, with a search for lower states, in our DFT code (63 atoms): 214 s on 8 vCPUs (AMD EPYC).", "DD-RSH-CAM band edges of the host in our DFT code (7 atoms): 19 s on 16 vCPUs (AMD EPYC).", "DD-RSH-CAM relaxation of the host's own cell in our DFT code (7 atoms): 60 s on 8 vCPUs (AMD EPYC).", "DD-RSH-CAM band edges of the host in our DFT code (7 atoms): 63 s on 8 vCPUs (Intel Xeon).", "DD-RSH-CAM relaxation, with a search for lower states, in our DFT code, 3 runs (63 atoms): 23 to 38 s each on one H200.", "HSE06 single point of a reference in our DFT code, 2 runs (1 to 2 atoms): 20 to 26 s each on 8 vCPUs (AMD EPYC).", "r²SCAN single point, with a search for lower states, in our DFT code, 2 runs (63 atoms): 30 to 34 s each on 8 vCPUs (AMD EPYC).", "r²SCAN single point of a reference in our DFT code, 2 runs (1 to 2 atoms): 4 s each on 8 vCPUs (AMD EPYC)."]}